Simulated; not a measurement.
{"formula": "YVO4", "space_group": "I4_1/amd", "property": "the optical frequencies, with the atoms that move in each", "method": {"name": "lattice dynamics at Γ, starting from the crystal as relaxed in SCAN", "program": "VASP 6.6.1", "run_in": "SCAN", "as_run": ["VASP calculated the vibrations at Γ from displacements in SCAN, for the relaxed crystal."], "in_general": "The harmonic frequencies at the zone centre of the primitive cell are calculated in the ground state's own method and magnetic order, for a metal or an insulator. They leave out the longitudinal shift, anharmonicity and the rest of the zone, so they can't show that a crystal is stable. Against 15 or more crystals' measurements, r²SCAN's and HSE06's highest frequency was typically 2 or 3% off, more if soft. Our DFT code gives the force constants, or VASP the forces on displaced atoms, from which our own scripts take them. The scripts impose the crystal's symmetry and the acoustic sum rule, and find the modes."}, "notes": ["VASP calculated the vibrations at Γ from displacements in SCAN, for the relaxed crystal."], "values": {"lowest_optical_vibration_at_Γ_in_cm⁻¹": 94, "highest_vibration_at_Γ_without_the_longitudinal_shift_in_cm⁻¹": 923}, "structure": {"origin_choice": 2, "cell": {"a": 7.112, "c": 6.273}, "sites": [["Y", "4a", 0, 0.75, 0.125], ["V", "4b", 0, 0.25, 0.375], ["O", "16h", 0, 0.0659, 0.2012]], "relaxed_in": "SCAN", "starting_structure": "a measured one from the Crystallography Open Database"}, "notes_on_the_results": {"notes": ["Optical vibrations at Γ in cm⁻¹, each with the element that has the largest share of its kinetic energy: 94 (100% O), 139 (×2, 43% Y), 160 (84% Y), 168 (×2, 73% O), 183 (100% O), 201 (×2, 41% O), 237 (52% Y), 264 (×2, 43% O), 266 (100% O), 268 (×2, 81% O), 269 (48% O), 313 (×2, 78% O), 350 (100% O), 385 (100% O), 391 (×2, 87% O), 456 (65% O), 458 (100% O), 493 (79% O), 803 (×2, 68% O), 833 (62% O), 840 (68% O), 859 (×2, 71% O), 907 (100% O), 923 (100% O). In a polar crystal these are the transverse frequencies.", "Each element's frequency in cm⁻¹, if one of its atoms moved in every primitive cell, all in step, with the other atoms held, as a root mean square over sites and directions: Y 189, V 520 and O 507. The root mean square of all the frequencies at Γ, with the three acoustic ones as zero, is 471 cm⁻¹."]}, "run_times": {"this_calculation": ["VASP, SCAN forces in one displaced cell for Γ phonons, 12 runs (12 atoms, 4×4×4 k-mesh): 81 s to 3.0 min each on 16 vCPUs (AMD EPYC), summing to 26 min."]}}